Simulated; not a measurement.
{"formula": "BaRhZn2Ga", "space_group": "P4/mmm", "property": "electric field gradients and quadrupole couplings", "method": {"name": "r²SCAN", "program": "dft", "known_error": "In our tests on 74 crystals, 83 quadrupole couplings of various elements lay typically 10% from the measured ones, and within 25% four times in five, though small ones can be far off."}, "notes": ["The gradients are for atoms at rest. Vzz is the tensor's principal value of largest size. A coupling is the size of eQVzz/h, for the isotope's tabulated quadrupole moment Q (Stone, IAEA, INDC(NDS)-0833, 2021)."], "caution": "Some of these results are doubtful; see the notes after them.", "values": {"sites": {"Ba": {"Vzz_1e21_V_per_m2": 0.01}, "Rh": {"Vzz_1e21_V_per_m2": 1.49, "asymmetry": 0.0}, "Zn": {"Vzz_1e21_V_per_m2": -13.8, "asymmetry": 0.08, "isotope": "67Zn", "quadrupole_coupling_size_MHz": 40.7, "highest_NQR_line_MHz": 12.2}, "Ga": {"Vzz_1e21_V_per_m2": -19.7, "asymmetry": 0.0, "Vzz_axis": "along c (towards a neighbouring Rh)", "isotope": "69Ga", "quadrupole_coupling_size_MHz": 81.5, "highest_NQR_line_MHz": 40.7}}}, "structure": {"cell": {"a": 4.896, "c": 4.759}, "sites": [["Ba", "1a", 0, 0, 0], ["Rh", "1d", 0.5, 0.5, 0.5], ["Zn", "2e", 0, 0.5, 0.5], ["Ga", "1c", 0.5, 0.5, 0]], "relaxed_in": "r²SCAN", "starting_structure": "a calculated one from the Alexandria database"}, "ground_state": {"method": "r²SCAN", "program": "dft", "energy_above_hull_meV_per_atom": 13, "magnetic_order": "none"}, "notes_on_the_results": {"notes": ["By Löwdin's projections, Ga's p orbital along the axis of Vzz holds 0.99 electrons, and the two across it 0.70 each on average. These counts move charge from anions to cations, so they compare only between sites with like neighbours, and to about 0.03 electron. In our tests such counts followed large changes of a gradient, but not always those of about 10%.", "At Ba, Rh and Zn, a coarser mesh of k-points may change the gradient by up to a quarter, or by 0.04 × 10²¹ V/m² where it is small.", "At Ba the asymmetry comes out as 0.00, and 137Ba's coupling and highest NQR line as 0.071 and 0.035 MHz. Only Vzz is given as a value, and it shows only that the gradient is near zero, since in a metal so small a one may be mostly the k-mesh's noise."]}, "run_times": {"this_property": ["r²SCAN single point with electric field gradients, 2 runs (5 atoms): 22 s (1,600 k-points) and 35 s (3,528 k-points) on 4 vCPUs (AMD EPYC).", "r²SCAN single point (5 atoms, 700 k-points): 13 s on 4 vCPUs (AMD EPYC).", "Together these used 4.7 vCPU-minutes."]}}